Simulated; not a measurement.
{"formula": "YScO3", "space_group": "Ibca", "property": "effective masses", "method": {"name": "r²SCAN without spin–orbit coupling or phonons, as the bare bands' conductivity masses, averaged over each edge's carriers at 300 K", "program": "The DFT code and BoltzTraP2 26.3.1", "known_error": "We have no test on bands as narrow as its holes', whose masses depend strongly on the functional, and whose real carriers often hop as small polarons, while in our tests the electrons' masses of 12 semiconductors were 8% off HSE06's."}, "notes": ["A carrier's mass is the harmonic mean over directions.", "The distance to the next band is the least at one k-point, among the states within 0.1 eV of the edge.", "Coordinates of k are in the reciprocal axes of the conventional cell.", "The remaining notes are on the crystal's structure and ground state.", "The gap in r²SCAN is typically 20 to 30% too narrow, by our tests."], "caution": "The crystal's structure or ground state is in some doubt; see the notes after the results.", "structure": {"cell": {"a": 10.187, "b": 10.213, "c": 10.293}, "sites": [["Y", "8d", 0.25, 0.0322, 0], ["Y", "8e", 0, 0.25, 0.0361], ["Sc", "8b", 0.25, 0.25, 0.25], ["Sc", "8c", 0.4626, 0, 0.25], ["O", "16f", 0.1098, 0.1505, 0.8744], ["O", "16f", 0.1163, 0.1082, 0.1616], ["O", "16f", 0.1577, 0.1224, 0.6182]], "relaxed_in": "r²SCAN", "starting_structure": "an ordered model of a disordered alloy, made by putting other elements into a structure from the Materials Project or the Crystallography Open Database and relaxing it with the learned potential PET-OMat"}, "values": {"electron_mass_mₑ": 0.95, "electron_masses_by_direction_mₑ": {"along b": 0.92, "along a": 0.95, "along c": 1.0}, "electron_density_of_states_mass_mₑ": 0.89, "effective_density_of_conduction_states_at_300_K_per_cm3": 2.1e+19, "conduction_bottom_at": "Γ", "distance_to_the_next_conduction_band_eV": 0.22, "hole_mass_mₑ": 3.6, "hole_masses_by_direction_mₑ": {"along a": 2.4, "along c": 3.9, "along b": 6.4}, "hole_density_of_states_mass_mₑ": 7.6, "effective_density_of_valence_states_at_300_K_per_cm3": 5.3e+20, "valence_top_at": "near k = (0, 0.41, 0)", "distance_to_the_next_valence_band_eV": 0.0}, "ground_state": {"method": "r²SCAN", "program": "dft", "energy_above_hull_meV_per_atom": 38, "magnetic_order": "none"}, "notes_on_the_results": {"notes": ["The valence band comes within 0.02 eV of its top at a point near k = (0, 0, 0.35) too.", "The remaining notes are on the crystal's structure and ground state.", "Another structure of this formula, one from the Materials Project in space group Pnma, lies 23 meV per atom below the crystal."]}, "run_times": {"this_property": ["r²SCAN single point with band energies, 5 runs (40 atoms, 3×3×3 k-mesh): from 15 s (bands at 24 k-points) to 74 s (bands at 320 k-points) on 16 vCPUs (AMD EPYC), summing to 4.5 min.", "r²SCAN single point with band energies (40 atoms, 3×3×3 k-mesh, bands at 1 k-point): 20 s on 4 vCPUs (AMD EPYC).", "BoltzTraP2, band interpolation and Boltzmann transport (40 atoms, 18 bands, 391 irreducible k-points): 6 s on 4 vCPUs (Intel Xeon).", "Together these used 73 vCPU-minutes."]}}